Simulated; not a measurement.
{"formula": "ZnS", "space_group": "P6_3mc", "property": "point defect", "of": {"defect": "Zn vacancy", "site": ["Zn", "2b", "1/3", "2/3", 0.8332]}, "method": {"name": "r²SCAN supercell at one k-point, searched from several starting structures in PBEsol, corrected for its size, and set against HSE06's band edges, with the energies of the states that are stable or nearly so from a larger supercell of 192 atoms", "program": "VASP 6.6.1, with our DFT code for the band edges and the permittivity, and pydefect 0.10.1 for the correction", "known_error": "This sort of defect wasn't checked systematically, but donors' levels deeper than 0.1 eV were 0.4 eV from measured ones on average, and anion vacancies' 0.6 eV, and localised holes were up to 0.8 eV too deep; formation energies were 0.5 eV off for Schottky and Frenkel pairs, nearly all in halides, and a like calculation of neutral oxygen vacancies was 0.8 eV off; those tests had no larger supercell."}, "notes": ["At a charge of 0 or above, the vacancy's holes can bond the anions around it in many ways. So further starting structures brought those anions together, or moved one towards the empty site. The most promising new structures, if any, were also relaxed in r²SCAN, and count where it finds them clearly lower. A still lower one isn't ruled out.", "Only the nearest neighbours are listed, so longer bonds may be left out. An element's sites are numbered in the order in which the structure lists them. HSE06 often makes so wide a gap too narrow, by a few tenths of an eV or, in the widest, by over 2 eV, so levels may lie further from one edge or both than is given, and one just inside the true gap may be missed. The edges' error also passes into the formation energies of charged states, and of those with a shallow or localised carrier.", "The remaining notes are on the crystal's structure and ground state.", "The gap in r²SCAN is typically 20 to 30% too narrow, by our tests."], "caution": "Some of these results are doubtful; see the notes after them.", "structure": {"cell": {"a": 3.81, "c": 18.689}, "sites": [["Zn", "2a", 0, 0, 0], ["Zn", "2b", "1/3", "2/3", 0.1668], ["Zn", "2b", "1/3", "2/3", 0.8332], ["S", "2a", 0, 0, 0.1251], ["S", "2b", "1/3", "2/3", 0.2916], ["S", "2b", "1/3", "2/3", 0.9581]], "relaxed_in": "r²SCAN", "starting_structure": "a calculated one from the Materials Project"}, "values": {"host_band_gap_eV": 3.39, "stable_charges": [2, -1, -2], "further_charges_may_be_stable": true, "transition_levels": [{"charges": "+2/-1", "above_valence_band_eV": null, "below_conduction_band_eV": null}, {"charges": "-1/-2", "above_valence_band_eV": 1.21, "below_conduction_band_eV": 2.18, "kind": "hole localised at the defect"}], "formation_energy_with_fermi_level_at_valence_band_top_eV": {"+2": 1.67, "+1": 2.56, "0": 2.77, "-1": 3.26, "-2": 4.47}, "formation_energy_with_fermi_level_in_mid_gap_eV": 1.08, "growth_for_these_energies": {"favours_the_defect": "most", "chemical_potentials_from_elements_at_0_K_eV": {"Zn": -1.96}, "in_equilibrium_with": ["elemental S"]}, "opposite_growth": {"chemical_potentials_from_elements_at_0_K_eV": {"Zn": 0.0}, "in_equilibrium_with": ["elemental Zn"], "adds_to_formation_energy_eV": 1.96}, "unpaired_electrons": {"+2": 0, "-1": 1, "-2": 0}, "capture_of_a_carrier": {"charge_before": -1, "captures": "electron", "zero_phonon_line_eV": 2.18, "relaxation_energy_eV": 0.39, "mean_phonon_energy_meV": 27, "huang_rhys_factor": 14.2, "classical_barrier_to_nonradiative_capture_eV": 2.05, "emission_peak_if_radiative_eV": 1.79, "emission_width_at_300_K_eV": 0.35}}, "ground_state": {"method": "r²SCAN", "program": "our DFT code", "energy_above_hull_meV_per_atom": 0, "magnetic_order": "none"}, "notes_on_the_results": {"notes": ["Charges from +2 to −2 were calculated, in a supercell of 84 atoms whose images lie 10.1 Å apart. There, at one mean-value k-point, away from Γ, VASP relaxed 75 defect structures with PBEsol, and then, with r²SCAN, the best at each charge that the defect held. A relaxation stops, often at its first step in the second functional, once it is predicted to gain under 4 meV more in the first or 8 meV in the second, and that gain is counted. One that runs out of steps may have up to 50 meV left. The size correction (after Kumagai and Oba) uses a static permittivity of 8.4 to 8.6 by axis. Each of three sites of Zn had its own search through the charges. The numbers here are for the site Zn3, on which the defect costs least in r²SCAN, to within 0.1 eV, in mid-gap.", "Aligned by the mean electrostatic potential, HSE06's valence-band top lies 0.46 eV below r²SCAN's, and its conduction-band bottom 0.20 eV above r²SCAN's, whose gap is 2.73 eV with the supercell's settings. Unless it is said below, a deep level stays put while those edges move, so its depth changes by that edge's shift.", "With r²SCAN, VASP also relaxed the states that are stable or nearly so in a larger supercell, of 192 atoms whose images lie 15.2 Å apart, and corrected them likewise. That changed their energies by +0.07 eV at +2, +0.06 eV at +1, +0.06 eV at 0, +0.05 eV at −1, +0.08 eV at −1 with the hole trapped and −0.04 eV at −2. The results include those changes, while the structures, the relaxation that follows a capture and any other state's energy are the first cell's. Counting from the valence-band top, the first cell alone gave (+2/−1) unsettled at 0.53 eV; (−1/−2) at 1.32 eV. A still larger cell might move (−1/−2) by up to as much again, either way.", "The level (+2/−1) isn't settled, since if the localised hole comes out too deep, it comes out too near the valence band. The crossing (+2/−2) doesn't depend on that, and lies 0.70 eV above the valence-band top. At the level (−1/−2) the hole is localised on a single S (one with 3 Zn neighbours). Its energy is taken from the orbital that it empties, in the distorted cell with that orbital filled, since r²SCAN would spread it out, and moves with the valence-band top from r²SCAN to HSE06.", "At a charge of −2, its 4 nearest S (at first 2.33 Å away) move about 0.05 Å inwards. At a charge of +2, one S atom nearby moves 2.1 Å, into the empty site, and then has 2 S at 2.10 Å. At a charge of −1 the defect has the localised hole. 53% of its orbital is on one S, with 14% in all on two more S nearby. The first S's 3 bonds to Zn, of 2.26 Å, lengthen by 0.07 Å. The S moves 0.21 Å relative to those neighbours.", "At a charge of 0 it or the atoms near it can rearrange, but the best such structure that was found misses being stable by 0.05 eV where it comes nearest: its 4 nearest S (at first 2.33 Å away) move by 0.1 to 0.6 Å inwards, and two S have formed a bond of 2.12 Å.", "At a charge of −1 the defect can capture an electron from the conduction-band bottom, which frees 2.18 eV. The atoms then move, by 2.7 amu^½ Å in mass-weighted distance, and give 0.39 eV to phonons, so the emission peaks at 1.79 eV. Of that relaxation, 0.10 eV is the correction for the cell's size, mostly for the ions' polarisation beyond it. The motion and its forces are only those within the cell. By the forces that set off that motion, the phonons' mean energy is 27 meV, and so the Huang–Rhys factor is 14. That makes the band 0.24 eV wide at half its height in the cold, and 0.35 eV at 300 K. The two states' parabolas cross 2.1 eV up, which is the classical barrier to capture without light. Any error in HSE06's gap passes into these energies. Stiff modes rule the phonons' mean energy, so the Huang–Rhys factor is a lower bound. In our tests in GaN, this method's emission peaks were 0.15 to 0.9 eV too low.", "The levels on the other sites are only for information, and are from r²SCAN's energies in the first supercell, counted from HSE06's valence-band top. On Zn1 it costs 0.01 eV more in mid-gap, and has (+2/−1) unsettled at 0.54 eV; (−1/−2) at 1.33 eV. On Zn2 it costs 0.03 eV more in mid-gap, and has (+2/−1) unsettled at 0.52 eV; (−1/−2) at 1.36 eV.", "These numbers aren't settled, and are only for information. Counted from the valence-band top, the runs put the level (+2/−1) at 0.53 eV.", "With the Fermi level less than 1.16 eV below the conduction-band bottom its energy is below zero, so it would form until it had pushed the Fermi level back.", "Another form of this crystal is 1 meV per atom lower, so this one may be unstable to a distortion that this supercell can't hold."]}, "run_times": {"this_property": ["Our DFT code, r²SCAN single point (12 atoms, 72 k-points): 22 s on 4 vCPUs (Intel Xeon).", "Our DFT code, HSE06 single point (12 atoms, 72 k-points): 31 s on 16 vCPUs (AMD EPYC).", "Our DFT code, r²SCAN single point with band energies (12 atoms, 128 k-points, bands at 4 k-points): 31 s on 4 vCPUs (Intel Xeon).", "Our DFT code, r²SCAN DFPT Γ-point phonons, permittivity and Born charges with their ground state (12 atoms, 98 k-points, further k-points of its own for the field's response): 44 s on 16 vCPUs (AMD EPYC).", "pydefect, finite-size charge corrections, 93 runs: 2 to 5 s each on 4 vCPUs, summing to 4.5 min.", "Its runs, timed or not, include those on the perfect crystal, and any on an element, but not those behind its hull of competing phases."]}}